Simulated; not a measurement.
{"formula": "CsCaP3O9", "space_group": "Pnma", "property": "spin–orbit splittings at the band edges", "method": {"name": "r²SCAN with spin–orbit coupling", "program": "dft", "known_error": "In our tests on 11 semiconductors with no atom heavier than tellurium, r²SCAN's split-off energies were typically 5% under the measured ones (in Carrier and Wei, arXiv:cond-mat/0403409), while its gaps are usually too narrow, and its spin splittings have had only one test against measurement (Sakano et al., arXiv:1205.3005)."}, "notes": ["The bands, and so the gap, were made self-consistent with spin–orbit coupling, with no atom moved.", "The crystal has an inversion, which with time reversal keeps every level twofold, so no band's spins are split.", "Coordinates of k are in the reciprocal axes of the conventional cell.", "The remaining notes are on the crystal's structure and ground state.", "The gap in r²SCAN is typically 20 to 30% too narrow, by our tests."], "structure": {"cell": {"a": 9.978, "b": 7.581, "c": 12.726}, "sites": [["Cs", "4c", 0.1075, 0.25, 0.0861], ["Ca", "4c", 0.4874, 0.25, 0.7231], ["P", "4c", 0.2133, 0.25, 0.5423], ["P", "8d", 0.2498, 0.0526, 0.3517], ["O", "4c", 0.1122, 0.25, 0.6267], ["O", "4c", 0.2886, 0.25, 0.3146], ["O", "4c", 0.3593, 0.25, 0.5675], ["O", "8d", 0.1218, 0.0443, 0.8659], ["O", "8d", 0.1463, 0.5184, 0.2795], ["O", "8d", 0.1817, 0.0861, 0.4646]], "relaxed_in": "r²SCAN", "starting_structure": "a measured one from the Crystallography Open Database"}, "values": {"r²SCAN_gap_without_the_coupling_eV": 6.11, "r²SCAN_gap_with_the_coupling_eV": 6.11, "valence_top_at": "zone-boundary point k = (0, 0.5, 0)", "conduction_bottom_at": "Γ", "valence_spin_splitting_meV": 0, "valence_spin_splitting_coefficient_α_eV_Å": 0, "conduction_spin_splitting_meV": 0, "conduction_spin_splitting_coefficient_α_eV_Å": 0}, "ground_state": {"method": "r²SCAN", "program": "dft", "energy_above_hull_meV_per_atom": 0, "magnetic_order": "none"}, "notes_on_the_results": {"notes": ["Without the coupling, neither edge is a threefold level that lies clear of the other bands, so no split-off energy is given."]}, "run_times": {"this_property": ["r²SCAN+SOC single point with band energies (56 atoms, 12 k-points, with a search for the band edges over many further k-points): 53 s on 16 vCPUs (AMD EPYC)."]}}